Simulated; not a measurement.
{"series": "on α-cristobalite SiO₂(101) with 4.9 single silanols per nm², at a grafted M–OH: SiMe₃(NMe₂) binds at O–H and loses NMe₂ as HNMe₂", "what_changes": "the hydroxide or amide that is grafted beneath", "about": "These values are gathered from the members' own records, and the series may have further members that aren't given here. A pair of members is compared in the methods that have both. The methods disagree on it if two put it in opposite orders, each by more than any stated margin, and it's otherwise too close to tell if one is within that margin. Signs are counted likewise. A percentage is null where the mean size is within the margin. Agreement between methods doesn't show that they're right.", "quantities": [{"quantity": "the barrier from the lowest earlier minimum on the surface to the saddle, in eV", "methods_and_checks": [{"for": ["Al(OH)₂", "Ga(OH)₂", "Ge(OH)₃", "Mg(OH)", "Si(OH)₃", "Ta(OH)₄", "Y(OH)₂"], "about": "Plane-wave PAW DFT on slabs in VASP 6.6.1, with no zero-point terms. A learned potential proposed the structures, r²SCAN+rVV10 converged them, and any other method is a single point on those. This sort of step missed our check against measurements. Against 4 measured apparent activation energies, of silanes with silica's OH and of water with Al–CH₃, with zero-point terms added, r²SCAN+rVV10 was off by 0.27 eV on average (31% of their mean size), and too low in 2. On the same structures the error was 0.26 eV (30%) in HSE06-D3(BJ), 0.28 eV (33%) in rev-vdW-DF2, 0.48 eV (56%) in RPBE. Of 5 differences over 0.3 eV between those cases, r²SCAN+rVV10 had the right sign in 3, and was off by 0.45 eV (55%) on average. One reference was measured in supercritical CO₂, and one is our slope through two measured rates. No barrier of a metal precursor, or on a nitride, was checked. As a rough test of energies, one molecule's ligand exchanges in r²SCAN+rVV10 released this share of a whole cycle's measured heat, which includes the film's condensation: 72% for Al₂O₃. These checks, and any counts of repeated searches, are from calculations in our DFT code, another code. On our DFT code's structures for 81 cases, VASP's barriers and energies differed from that code's by a mean 0.016 eV in r²SCAN+rVV10 (1.4% of their mean size), by 0.009 eV or less in HSE06-D3(BJ) and RPBE (under 1%), and by 0.031 eV in rev-vdW-DF2 (3%). In the 38 quickest of 64 cases that were repeated whole, r²SCAN+rVV10's values differed by a median 0.013 eV (1%). But three of those searches ended with another path or site, and had values up to fourfold, or 1.5 eV, apart. RPBE has no dispersion term, so can put a state that dispersion binds, as it does a large adsorbed molecule, far too high. The methods' agreement is therefore also counted without it. A value “on a cluster” is a hybrid's on the slab, corrected to the named method on a cluster that is cut from it, and so isn't independent of that hybrid's."}, {"for": ["B(OH)₂", "In(OH)₂", "La(OH)₂", "Sn(OH)₃", "Zn(OH)", "Zr(OH)₃"], "about": "Plane-wave PAW DFT on slabs in VASP 6.6.1, with no zero-point terms. A learned potential proposed the structures, r²SCAN+rVV10 converged them, and any other method is a single point on those. This sort of step missed our check against measurements. Against 4 measured apparent activation energies, of silanes with silica's OH and of water with Al–CH₃, with zero-point terms added, r²SCAN+rVV10 was off by 0.27 eV on average (31% of their mean size), and too low in 2. On the same structures the error was 0.26 eV (30%) in HSE06-D3(BJ), 0.28 eV (33%) in rev-vdW-DF2, 0.48 eV (56%) in RPBE. Of 5 differences over 0.3 eV between those cases, r²SCAN+rVV10 had the right sign in 3, and was off by 0.45 eV (55%) on average. One reference was measured in supercritical CO₂, and one is our slope through two measured rates. No barrier of a metal precursor, or on a nitride, was checked. As a rough test of energies, one molecule's ligand exchanges in r²SCAN+rVV10 released this share of a whole cycle's measured heat, which includes the film's condensation: 72% for Al₂O₃. These checks, and any counts of repeated searches, are from calculations in our DFT code, another code. On our DFT code's structures for 81 cases, VASP's barriers and energies differed from that code's by a mean 0.016 eV in r²SCAN+rVV10 (1.4% of their mean size), by 0.009 eV or less in HSE06-D3(BJ) and RPBE (under 1%), and by 0.031 eV in rev-vdW-DF2 (3%). In the 38 quickest of 64 cases that were repeated whole, r²SCAN+rVV10's values differed by a median 0.013 eV (1%). But three of those searches ended with another path or site, and had values up to fourfold, or 1.5 eV, apart. RPBE has no dispersion term, so can put a state that dispersion binds, as it does a large adsorbed molecule, far too high. The methods' agreement is therefore also counted without it."}]}, {"quantity": "the largest rise on the whole way from the reactants to the products, any desorption included, in eV", "methods_and_checks": [{"for": ["Al(OH)₂", "Ga(OH)₂", "Ge(OH)₃", "Mg(OH)", "Si(OH)₃", "Ta(OH)₄", "Y(OH)₂"], "about": "Plane-wave PAW DFT on slabs in VASP 6.6.1, with no zero-point terms. A learned potential proposed the structures, r²SCAN+rVV10 converged them, and any other method is a single point on those. This sort of step missed our check against measurements. Against 4 measured apparent activation energies, of silanes with silica's OH and of water with Al–CH₃, with zero-point terms added, r²SCAN+rVV10 was off by 0.27 eV on average (31% of their mean size), and too low in 2. On the same structures the error was 0.26 eV (30%) in HSE06-D3(BJ), 0.28 eV (33%) in rev-vdW-DF2, 0.48 eV (56%) in RPBE. Of 5 differences over 0.3 eV between those cases, r²SCAN+rVV10 had the right sign in 3, and was off by 0.45 eV (55%) on average. One reference was measured in supercritical CO₂, and one is our slope through two measured rates. No barrier of a metal precursor, or on a nitride, was checked. As a rough test of energies, one molecule's ligand exchanges in r²SCAN+rVV10 released this share of a whole cycle's measured heat, which includes the film's condensation: 72% for Al₂O₃. These checks, and any counts of repeated searches, are from calculations in our DFT code, another code. On our DFT code's structures for 81 cases, VASP's barriers and energies differed from that code's by a mean 0.016 eV in r²SCAN+rVV10 (1.4% of their mean size), by 0.009 eV or less in HSE06-D3(BJ) and RPBE (under 1%), and by 0.031 eV in rev-vdW-DF2 (3%). In the 38 quickest of 64 cases that were repeated whole, r²SCAN+rVV10's values differed by a median 0.013 eV (1%). But three of those searches ended with another path or site, and had values up to fourfold, or 1.5 eV, apart. RPBE has no dispersion term, so can put a state that dispersion binds, as it does a large adsorbed molecule, far too high. The methods' agreement is therefore also counted without it. A value “on a cluster” is a hybrid's on the slab, corrected to the named method on a cluster that is cut from it, and so isn't independent of that hybrid's."}, {"for": ["B(OH)₂", "In(OH)₂", "La(OH)₂", "Sn(OH)₃", "Zn(OH)", "Zr(OH)₃"], "about": "Plane-wave PAW DFT on slabs in VASP 6.6.1, with no zero-point terms. A learned potential proposed the structures, r²SCAN+rVV10 converged them, and any other method is a single point on those. This sort of step missed our check against measurements. Against 4 measured apparent activation energies, of silanes with silica's OH and of water with Al–CH₃, with zero-point terms added, r²SCAN+rVV10 was off by 0.27 eV on average (31% of their mean size), and too low in 2. On the same structures the error was 0.26 eV (30%) in HSE06-D3(BJ), 0.28 eV (33%) in rev-vdW-DF2, 0.48 eV (56%) in RPBE. Of 5 differences over 0.3 eV between those cases, r²SCAN+rVV10 had the right sign in 3, and was off by 0.45 eV (55%) on average. One reference was measured in supercritical CO₂, and one is our slope through two measured rates. No barrier of a metal precursor, or on a nitride, was checked. As a rough test of energies, one molecule's ligand exchanges in r²SCAN+rVV10 released this share of a whole cycle's measured heat, which includes the film's condensation: 72% for Al₂O₃. These checks, and any counts of repeated searches, are from calculations in our DFT code, another code. On our DFT code's structures for 81 cases, VASP's barriers and energies differed from that code's by a mean 0.016 eV in r²SCAN+rVV10 (1.4% of their mean size), by 0.009 eV or less in HSE06-D3(BJ) and RPBE (under 1%), and by 0.031 eV in rev-vdW-DF2 (3%). In the 38 quickest of 64 cases that were repeated whole, r²SCAN+rVV10's values differed by a median 0.013 eV (1%). But three of those searches ended with another path or site, and had values up to fourfold, or 1.5 eV, apart. RPBE has no dispersion term, so can put a state that dispersion binds, as it does a large adsorbed molecule, far too high. The methods' agreement is therefore also counted without it."}], "agreement": {"margin": 0.03, "all methods but RPBE and ωB97M-V on a cluster and CCSD(T) on a cluster": {"on_each_pair's_order": {"agree": 18, "disagree": 0, "too_close_to_tell": 3}}, "all methods": {"on_each_pair's_order": {"agree": 16, "disagree": 3, "too_close_to_tell": 2}}, "HSE06-D3(BJ) against r²SCAN+rVV10": {"on_each_pair's_order": {"agree": 18, "disagree": 0, "too_close_to_tell": 3}, "mean_difference": 0.0214, "mean_absolute_difference_as_percent_of_the_mean_size": 5.9}, "rev-vdW-DF2 against r²SCAN+rVV10": {"on_each_pair's_order": {"agree": 19, "disagree": 0, "too_close_to_tell": 2}, "mean_difference": -0.05, "mean_absolute_difference_as_percent_of_the_mean_size": 6.8}, "RPBE against r²SCAN+rVV10": {"on_each_pair's_order": {"agree": 17, "disagree": 2, "too_close_to_tell": 2}, "mean_difference": 0.0, "mean_absolute_difference_as_percent_of_the_mean_size": 15.3}, "ωB97M-V on a cluster against r²SCAN+rVV10": {"on_each_pair's_order": {"agree": 9, "disagree": 1}, "mean_difference": 0.028, "mean_absolute_difference_as_percent_of_the_mean_size": 3.7}, "CCSD(T) on a cluster against r²SCAN+rVV10": {"on_each_pair's_order": {"agree": 1, "disagree": 0}, "mean_difference": 0.035, "mean_absolute_difference_as_percent_of_the_mean_size": 5.3}}}, {"quantity": "the saddle's energy from the gas, in eV"}, {"quantity": "the adsorption energy, in eV"}, {"quantity": "the reaction energy, in eV"}]}